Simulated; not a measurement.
{"formula": "Bi4MgO8", "space_group": "P-1", "property": "Seebeck coefficient against doping and temperature", "of": {"carriers": "electrons"}, "method": {"name": "Boltzmann equation at a constant relaxation time, on r²SCAN's bands with spin–orbit coupling", "program": "The DFT code and BoltzTraP2 26.3.1", "known_error": "In our only tests with gaps over 1 eV in r²SCAN, on three oxides and TiCoSb, whose gaps reach 2.2 eV, it fell short of all 14 measured coefficients, typically by a third."}, "notes": ["BoltzTraP2 interpolated the bands from 557 k-points that symmetry leaves distinct, and misses further points near the edges by about 1 meV.", "Each mass is that of one parabolic band with as many electrons and the same conductivity or Seebeck coefficient. Those are of the electrons alone, and count the undoped crystal's own among them.", "The values without an axis are for grains of all orientations side by side. In so low a symmetry the axes are the conductivity's principal ones, which are found anew at each doping and temperature.", "While one sign of carrier conducts, the coefficient depends on how the relaxation time changes with energy, and not on its length. The second set of values has scattering in proportion to the density of states, which in doped crystals missed measurements by more, nearly always falling short, and sometimes had the wrong sign.", "The highest power factor is sought among the dopings of 10¹⁷ to 10²¹ per cm³ that give the coefficient the carriers' own sign, and leave the Fermi level within 0.5 eV of the gap.", "Doping only moves the Fermi level in the static crystal's bands, which is crude at 10²¹ per cm³. Phonon drag and polarons are left out, and whether the crystal can be so doped or so heated isn't calculated."], "caution": "Some of these results are doubtful; see the notes after them.", "values": {"net_doping_per_cm3": [1e+18, 1e+19, 1e+20, 1e+21], "seebeck_coefficient_microvolt_per_K": {"300 K": [-544, -347, -160, -41], "600 K": [-629, -431, -238, -79], "900 K": [-571, -479, -285, -108]}, "seebeck_coefficient_with_scattering_by_density_of_states_microvolt_per_K": {"300 K": [-495, -299, -120, -20], "600 K": [-578, -380, -188, -39], "900 K": [-585, -428, -234, -63]}, "seebeck_coefficient_by_axis_microvolt_per_K": {"best conducting": {"300 K": [-545, -348, -160, -43], "600 K": [-631, -434, -240, -82], "900 K": [-632, -483, -288, -111]}, "second": {"300 K": [-544, -347, -160, -36], "600 K": [-625, -427, -233, -68], "900 K": [-560, -470, -275, -93]}, "third": {"300 K": [-535, -339, -156, -41], "600 K": [-628, -430, -238, -95], "900 K": [-143, -481, -298, -135]}}, "conductivity_over_relaxation_time_1e18_per_ohm_m_s": {"300 K": [0.036, 0.36, 3.5, 24], "600 K": [0.031, 0.31, 3.0, 22], "900 K": [0.033, 0.26, 2.5, 20]}, "conductivity_over_relaxation_time_by_axis_1e18_per_ohm_m_s": {"best conducting": {"300 K": [0.069, 0.69, 6.6, 47], "600 K": [0.059, 0.59, 5.7, 44], "900 K": [0.062, 0.51, 4.9, 40]}, "second": {"300 K": [0.034, 0.34, 3.2, 21], "600 K": [0.028, 0.28, 2.7, 19], "900 K": [0.03, 0.23, 2.3, 17]}, "third": {"300 K": [0.0065, 0.064, 0.58, 3.5], "600 K": [0.0052, 0.052, 0.5, 3.7], "900 K": [0.0081, 0.046, 0.44, 3.7]}}, "undoped_seebeck_coefficient_microvolt_per_K": {"600 K": -439, "900 K": -311}, "undoped_seebeck_coefficient_with_scattering_by_density_of_states_microvolt_per_K": {"600 K": -780, "900 K": -542}, "undoped_seebeck_coefficient_by_axis_microvolt_per_K": {"best conducting": {"600 K": -764, "900 K": -554}, "second": {"600 K": -434, "900 K": -300}, "third": {"600 K": 592, "900 K": 441}}, "undoped_conductivity_over_relaxation_time_1e18_per_ohm_m_s": {"600 K": 0.00031, "900 K": 0.018}, "undoped_conductivity_over_relaxation_time_by_axis_1e18_per_ohm_m_s": {"best conducting": {"600 K": 0.0005, "900 K": 0.028}, "second": {"600 K": 0.00029, "900 K": 0.016}, "third": {"600 K": 0.00016, "900 K": 0.0088}}, "undoped_carriers_of_each_sign_per_cm3": {"600 K": 7400000000000000.0, "900 K": 4.9e+17}, "fermi_level_above_the_conduction_band_bottom_eV": {"300 K": [-0.1, -0.04, 0.04, 0.21], "600 K": [-0.26, -0.14, -0.01, 0.19], "900 K": [-0.43, -0.26, -0.07, 0.17]}, "conductivity_mass_in_electron_masses": {"300 K": [0.77, 0.78, 0.82, 1.2], "600 K": [0.91, 0.92, 0.95, 1.3], "900 K": [1.1, 1.1, 1.1, 1.4]}, "seebeck_mass_in_electron_masses": {"300 K": [1.5, 1.5, 1.4, 1.4], "600 K": [1.4, 1.4, 1.4, 1.4], "900 K": [1.4, 1.4, 1.4, 1.3]}, "highest_power_factor_over_relaxation_time_1e10_W_per_m_K2_s": {"300 K": 8.8, "600 K": 20, "900 K": 28}, "doping_at_that_power_factor_per_cm3": {"300 K": 1e+20, "600 K": 3e+20, "900 K": 4e+20}, "seebeck_coefficient_at_that_power_factor_microvolt_per_K": {"300 K": -152, "600 K": -161, "900 K": -171}, "gap_of_these_bands_eV": 1.08}, "structure": {"cell": {"a": 6.262, "b": 6.27, "c": 6.454, "alpha": 110.5, "beta": 111.82, "gamma": 104.56}, "sites": [["Bi", "1a", 0, 0, 0], ["Bi", "1f", 0.5, 0, 0.5], ["Bi", "2i", 0.2978, 0.4944, 0.7212], ["Mg", "1c", 0, 0.5, 0], ["O", "2i", 0.0048, 0.6644, 0.7684], ["O", "2i", 0.0466, 0.8475, 0.2528], ["O", "2i", 0.3984, 0.6381, 0.1327], ["O", "2i", 0.4153, 0.1889, 0.2351]], "relaxed_in": "r²SCAN", "starting_structure": "a calculated one from the Materials Project"}, "ground_state": {"method": "r²SCAN", "program": "dft", "energy_above_hull_meV_per_atom": 89, "magnetic_order": "none"}, "notes_on_the_results": {"notes": ["The undoped crystal's own electrons and holes change the coefficient by 10 μV/K or more up to 10¹⁸ per cm³ at 900 K, and the second set's often at heavier doping and lower temperature too. Those values hang on the gap, and on giving electrons and holes the same relaxation time. r²SCAN usually makes a gap too narrow. HSE06 gives these bands a gap of 1.68 eV.", "The bands have a gap of 1.08 eV, against a gap of 1.09 eV without spin–orbit coupling.", "Within 0.3 eV of their bottom, the conduction bands have minima at a point near k = (−0.49, 0.01, 0.18) (2 valleys). Here k is in the reciprocal axes of the conventional cell. Valleys with a barrier of under 15 meV between them count as one.", "The undoped values hang on the gap, and the coefficient above all on the assumption that electrons and holes have the same relaxation time. At 600 K they hold only for a perfect crystal, since a real one's defects can outnumber so few carriers. At 600 K the coefficient can be tens of μV/K off, since the sums count no state over 18 kT from the Fermi level. At 300 K the gap is too wide for the sums to give them.", "The remaining notes are on the crystal's structure and ground state.", "Learned potentials relaxed some other structures of this formula and put them higher, and DFT didn't calculate them, so one may still be lower.", "At its size, the gap in r²SCAN is typically 20 to 40% too narrow, by our tests, and can be under half the real one."]}, "run_times": {"this_property": ["r²SCAN+SOC single point with band energies, 3 runs (13 atoms, 4×4×4 k-mesh): from 29 s (bands at 176 k-points) to 67 s (bands at 309 k-points) on 16 vCPUs, summing to 2.3 min.", "BoltzTraP2, band interpolation and Boltzmann transport (13 atoms, 5 bands, 557 irreducible k-points): 9 s on 4 vCPUs (AMD EPYC).", "BoltzTraP2, band interpolation and search for valleys (13 atoms, 5 bands, 557 irreducible k-points): 7 s on 4 vCPUs (AMD EPYC).", "Together these used 38 vCPU-minutes."]}}